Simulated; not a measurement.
{"formula": "La4AuAsS2", "space_group": "P2/m", "property": "optical response and colour of a metal", "method": {"name": "r²SCAN+rVV10", "program": "dft", "known_error": "In our tests on 21 metals, its reflectance near 633 nm missed the measured one by 4 percentage points in the median, but by 19 to 28 in copper, TiN and AuAl₂, and in an earlier test by 38 in VN."}, "notes": ["The spectrum is that of independent particles, without local fields or spin–orbit coupling. The free electrons' damping isn't calculated, but taken as 0.1 eV. The transitions between bands are smeared by 0.1 eV, and their lifetimes, which would smooth peaks and dips, are left out.", "A reflectance is a flat surface's at normal incidence, and the colour is that of its mirror reflection in daylight. They and ε are means over polarisations. The film is free-standing and has that mean ε, and the sunlight is AM1.5G. The sphere is far smaller than the wavelength, and a value for a range is a mean over photon energy. The dip is the lowest clear local minimum from 390 to 750 nm, and its place is only rough.", "r²SCAN+rVV10 misplaces the f levels of La, so the transitions from or to them are unreliable.", "The lowest plasmon is taken as the first energy at which ε₁ rises through zero with an ε₂ under 2, or under 5 if that zero is sharp. The strongest peak of energy loss can lie far higher. Over 8 eV ε₁ often grazes zero, so the plasmon can be many eV wide, and another zero could have counted. Its energy hasn't been tested against measurement."], "values": {"unscreened_plasma_energy_of_free_electrons_eV": 2.32, "least_unscreened_plasma_energy_over_polarisations_eV": 2.02, "polarisation_of_plasmon_and_onset": "in the direction in which the crystal conducts best", "lowest_plasmon_eV": 11.8, "interband_onset_eV": null, "reflectance_percent": {"450 nm": 22, "550 nm": 19, "633 nm": 27, "650 nm": 34}, "permittivity_at_633_nm": {"ε1": 0.01, "ε2": 3.9}, "dip_in_reflectance": {"wavelength_nm": 570, "reflectance_percent": 18}, "interband_ε2": {"0.5 eV": 37, "0.75 eV": 33, "1 eV": 20, "1.25 eV": 15, "1.5 eV": 11, "2 eV": 3.6, "3 eV": 4.9, "5 eV": 6.5}, "colour_CIELAB": {"L*": 53, "a*": 5, "b*": -4, "C*": 6}, "sunlight_absorbed_by_an_opaque_piece_percent": 58, "daylight_through_a_10_nm_film_percent": 66, "width_of_hyperbolic_range_eV": 0.0, "absorption_of_a_small_sphere_in_water_um2_per_um3": {"400 to 700 nm": 19, "700 to 1350 nm": 13}, "mean_interband_ε2_from_800_to_2500_nm": 23}, "structure": {"cell": {"a": 7.389, "b": 4.242, "c": 7.393, "beta": 108.93}, "sites": [["La", "2m", 0.2527, 0, 0.7419], ["La", "2n", 0.2592, 0.5, 0.2628], ["Au", "1a", 0, 0, 0], ["As", "1e", 0.5, 0.5, 0], ["S", "1f", 0, 0.5, 0.5], ["S", "1g", 0.5, 0, 0.5]], "relaxed_in": "r²SCAN+rVV10", "starting_structure": "a calculated one from the Alexandria database"}, "ground_state": {"method": "r²SCAN+rVV10", "program": "dft", "energy_above_hull_meV_per_atom": 79, "magnetic_order": "none"}, "notes_on_the_results": {"notes": ["The free electrons' plasma energy is 2.32 eV (2.6 perpendicular to the bc plane, 2.3 along c and 2.0 along b). The plasmon is given for light polarised in the direction in which the crystal conducts best. That polarisation's ε₁ first rises through zero at 1.97 eV, but with an ε₂ of 3.7 that is too damped to count as a plasmon. With such a loss a zero counts only if its width is under a fifth of its energy, and this one's width is 0.51 eV. The lowest zero that is sharp, or has little loss, is the plasmon at 11.80 eV.", "Up to 8 eV, the mean ε₂ of the transitions between bands has local peaks of 8.6 at 4.3 eV and 8.1 at 5.7 eV. For light polarised in the direction in which the crystal conducts best, the ε₂ of the transitions between bands is already over 1 at 0.3 eV, the lowest energy that is looked at, so no onset is given. A clear window, in which it stays under 1 just above the plasmon, is looked for only where the plasmon lies under 5 eV.", "At 633 nm, by axis, ε is −0.27 + 3.4i at 3° from a, −0.07 + 3.7i along b and 0.37 + 4.5i nearly perpendicular to the ab plane.", "Between 0.5 and 5 eV, a small sphere of it in water absorbs with its most prominent peak at 1.86 eV, where its cross-section for each volume is 36 μm² per μm³ and ε is −2.1 + 4.1i for the polarisation that absorbs most. The sphere's plasmon needs ε₁ near −3.5 and a small ε₂.", "From 6.28 eV to 7.32 eV, ε₁ is negative for one polarisation and positive for another, and that is the widest of several such stretches. But to count as hyperbolic it has to be larger in size than ε₂ in both, and no such range is 0.05 eV wide. Within that stretch it comes nearest at 6.45 eV, where ε is −0.75 + 6.7i at 10° from c and 0.78 + 7.0i along b."]}, "run_times": {"this_property": ["r²SCAN+rVV10 single point with independent-particle optics (8 atoms, 250 k-points, 155 bands, k·p interpolation between the k-points): 63 s on 16 vCPUs (AMD EPYC)."]}}